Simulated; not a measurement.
{"formula": "YAu7Ga5", "space_group": "Imm2", "property": "orbital make-up of the electronic states", "method": {"name": "r²SCAN, with Löwdin's projections of the states", "program": "our DFT code", "known_error": "In our tests on 61 crystals, our DFT code and VASP agreed within 0.05 eV on a centre and 1 point on a share nine times in ten, but another choice of orbitals often changes a share by 10 to 60% of itself, and typically moves a centre by 0.1 eV, or by 0.3 for an early metal's d and 0.7 for a metal's p."}, "notes": ["Our DFT code projects the states on free atoms' orbitals, made orthogonal by Löwdin's method, and our own script averages over energy, so counts and shares are approximate.", "A shell's centre is the mean energy of the middle 80% of its filled states, over all its element's atoms, and its marks are the means around their 10% and 90% points. Its count includes its share of the bonds, so a formally empty shell has one too.", "Energies are from the Fermi level, and states are counted down to −12 eV, or −17 for Y 4d, Ga 4s and Ga 4p. A shell may have gaps between its marks, so its centre is a mean and needn't be a level. Weight in a distant band can pull a mark far out, and the centre too.", "Densities of states are of both spins, and are converged to about 5%, except beside narrow peaks and in dips. Those at the Fermi level are averaged over about 0.1 eV, so beside a steep edge they take in its tail.", "The rest of the states lies in shells that aren't named, such as most elements' outer s, or in no orbital, as between the atoms. Most metals' empty p shells aren't projected on, so their neighbours' counts and shares take in part of that weight.", "The d shell of Y is wide enough to take in part of the neighbours' states, so its weight in the filled states and at the Fermi level can be too high.", "These states are calculated without spin–orbit coupling, which would split Au 5d."], "structure": {"cell": {"a": 5.508, "b": 9.36, "c": 9.024}, "sites": [["Y", "2a", 0, 0, 0], ["Au", "2a", 0, 0, 0.3194], ["Au", "2a", 0, 0, 0.6729], ["Au", "2b", 0, 0.5, 0.2741], ["Au", "4d", 0, 0.3141, 0.5249], ["Au", "4d", 0, 0.3297, -0.002], ["Ga", "2b", 0, 0.5, 0.755], ["Ga", "8e", 0.2432, 0.2557, 0.2614]], "relaxed_in": "r²SCAN", "starting_structure": "a calculated one from the Alexandria database"}, "values": {"filled_shells": {"Y 4d": {"electrons_per_atom": 2.1, "centre_eV": -3.28, "lower_mark_eV": -7.4, "upper_mark_eV": -0.4}, "Au 5d": {"electrons_per_atom": 9.6, "centre_eV": -5.13, "lower_mark_eV": -6.6, "upper_mark_eV": -3.5}, "Ga 4s": {"electrons_per_atom": 1.2, "centre_eV": -7.33, "lower_mark_eV": -10.8, "upper_mark_eV": -1.4}, "Ga 4p": {"electrons_per_atom": 2.4, "centre_eV": -4.61, "lower_mark_eV": -8.9, "upper_mark_eV": -0.8}}, "states_at_the_fermi_level_per_eV_per_atom": 0.21, "mean_states_per_eV_per_atom_in_ranges_from_the_fermi_level": {"−1.5 to 0 eV": 0.31, "−0.3 to 0 eV": 0.26, "0 to 0.3 eV": 0.26, "0 to 1.5 eV": 0.33}, "shares_at_the_fermi_level_percent": {"Ga 4p": 35, "Au 5d": 16, "Y 4d": 15, "Ga 4s": 11, "the rest": 24}, "states_at_the_fermi_level_per_eV_per_atom_of_its_element": {"Y 4d": 0.41, "Au 5d": 0.062, "Ga 4s": 0.06, "Ga 4p": 0.19}}, "ground_state": {"method": "r²SCAN", "program": "our DFT code", "energy_above_hull_meV_per_atom": 97, "magnetic_order": "none"}, "notes_on_the_results": {"notes": ["Within 1.5 eV of the Fermi level the density of states, per eV and atom and averaged over about 0.1 eV, is highest (0.40) at +0.85 eV. Within 1.5 eV of the Fermi level it is lowest (0.21) at the Fermi level."]}, "run_times": {"this_property": ["Our DFT code, r²SCAN single point with density of states (13 atoms, 8×8×8 k-mesh, 14×14×14 k-mesh for the density of states): 4.9 min on 16 vCPUs (Intel Xeon)."]}}